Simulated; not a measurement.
{"formula": "DyIrSi", "space_group": "Pnma", "property": "optical response and colour of a metal", "method": {"name": "r²SCAN", "program": "our DFT code", "known_error": "In our tests on 21 metals, its reflectance near 633 nm missed the measured one by 4 percentage points in the median, but by 19 to 28 in copper, TiN and AuAl₂, and in an earlier test by 38 in VN."}, "notes": ["The spectrum is that of independent particles, without local fields or spin–orbit coupling. The free electrons' damping isn't calculated, but taken as 0.1 eV. The transitions between bands are smeared by 0.1 eV, and their lifetimes, which would smooth peaks and dips, are left out.", "A reflectance is a flat surface's at normal incidence, and the colour is that of its mirror reflection in daylight. They and ε are means over polarisations. The film is free-standing and has that mean ε, and the sunlight is AM1.5G. The sphere is far smaller than the wavelength, and a value for a range is a mean over photon energy.", "The 4f electrons of Dy are held in the core, so every transition from or to them is missing.", "The lowest plasmon is taken as the first energy at which ε₁ rises through zero with an ε₂ under 2, or under 5 if that zero is sharp. The strongest peak of energy loss can lie far higher. Over 8 eV ε₁ often grazes zero, so the plasmon can be many eV wide, and another zero could have counted. Its energy hasn't been tested against measurement.", "The remaining notes are on the crystal's structure and ground state.", "Dy is calculated as trivalent, with its 4f electrons held in the core, so their moment and levels are left out. Its PAW file is pslibrary's, regenerated with an added f projector that was set by agreement with VASP.", "The ground state's values with spin–orbit coupling are our DFT code's without it, plus the changes that VASP finds in r²SCAN, since our DFT code can't add it with our PAW files that hold 4f electrons in the core."], "values": {"unscreened_plasma_energy_of_free_electrons_eV": 2.77, "least_unscreened_plasma_energy_over_polarisations_eV": 2.33, "polarisation_of_plasmon_and_onset": "along b", "lowest_plasmon_eV": 17.95, "interband_onset_eV": null, "reflectance_percent": {"450 nm": 41, "550 nm": 41, "633 nm": 41, "650 nm": 42}, "permittivity_at_633_nm": {"ε1": 6.1, "ε2": 13}, "interband_ε2": {"0.5 eV": 26, "0.75 eV": 22, "1 eV": 22, "1.25 eV": 23, "1.5 eV": 20, "2 eV": 13, "3 eV": 13, "5 eV": 9.1}, "colour_CIELAB": {"L*": 70, "a*": -1, "b*": -1, "C*": 1}, "sunlight_absorbed_by_an_opaque_piece_percent": 53, "daylight_through_a_10_nm_film_percent": 32, "width_of_hyperbolic_range_eV": 0.0, "absorption_of_a_small_sphere_in_water_um2_per_um3": {"400 to 700 nm": 12, "700 to 1350 nm": 5.5}, "mean_interband_ε2_from_800_to_2500_nm": 23}, "structure": {"cell": {"a": 6.856, "b": 4.228, "c": 7.361}, "sites": [["Dy", "4c", -0.0013, 0.25, 0.1869], ["Ir", "4c", 0.1553, 0.25, 0.5675], ["Si", "4c", 0.2999, 0.25, 0.8907]], "relaxed_in": "r²SCAN", "starting_structure": "a measured one from the Crystallography Open Database"}, "ground_state": {"method": "r²SCAN", "program": "our DFT code", "energy_above_hull_meV_per_atom": 0, "magnetic_order_without_4f_moments": "none"}, "notes_on_the_results": {"notes": ["The free electrons' plasma energy is 2.77 eV (2.3 along a, 3.2 along b and 2.7 along c). The plasmon is given for light polarised along b, where the crystal conducts best. That polarisation's ε₁ first rises through zero at 0.62 eV, but with an ε₂ of 25 that is too damped to count as a plasmon. The lowest zero that is sharp, or has little loss, is the plasmon at 17.95 eV.", "Up to 8 eV, the mean ε₂ of the transitions between bands has a local peak of 24 at 1.2 eV. For light polarised along b, the ε₂ of the transitions between bands is already over 1 at 0.3 eV, the lowest energy that is looked at, so no onset is given. A clear window, in which it stays under 1 just above the plasmon, is looked for only where the plasmon lies under 5 eV.", "At 633 nm, depending on the polarisation, it reflects 41% along a, 43% along b and 40% along c, a contrast of 3 points.", "The absorption of a small sphere of it in water has no strong, clear peak between 0.5 and 5 eV, but rises to 48 μm² per μm³ by 5 eV. The sphere's plasmon needs ε₁ near −3.5 and a small ε₂.", "From 6.75 eV to 7.87 eV, ε₁ is negative for one polarisation and positive for another, and that is the widest of several such stretches. But to count as hyperbolic it has to be larger in size than ε₂ in both, and no such range is 0.05 eV wide. Within that stretch it comes nearest at 7.20 eV, where ε is −0.77 + 7.0i along a, 0.02 + 7.5i along b and 0.57 + 7.3i along c."]}, "run_times": {"this_property": ["Our DFT code, r²SCAN single point with independent-particle optics (12 atoms, 300 k-points, 103 empty bands): 30 min on 4 vCPUs (AMD EPYC)."]}}